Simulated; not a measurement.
{"formula": "W2MnB2", "space_group": "P4/mbm", "property": "surface energy and work function", "of": {"face": "(2 0 1)", "termination": "B, with W at 0.17 Å beneath it as cut"}, "method": {"name": "r²SCAN on a slab", "program": "dft", "known_error": "In our r²SCAN tests on four faces of Fe and Ni, work functions were 0.25 to 1.0 eV too low, and Fe's mean surface energy matched measurement; other magnets' are untested."}, "notes": ["The slab was started in the crystal's magnetic order, and no other was tried at the face.", "The surface stress is rough: in our test on one face of a metal, it went from 0.8 to 1.9 N/m with the mesh and the thickness.", "The moments are sizes, for each element's outermost atoms, however deep those lie. Each is within a sphere whose radius is about 0.4 of its atom's shortest bond, so a change in that bond at the face changes the value by that alone.", "The cut breaks 24.2 W–B (2.33 to 2.34 Å), 20.1 W–W (2.91 to 3.17 Å), 16.1 W–Mn (2.65 Å) and 8.1 Mn–B (2.33 Å) bonds per nm², for the two new faces together.", "The slab is bare and stoichiometric. A learned potential (PET-OMat) chose its cut and starting positions, from which r²SCAN relaxed it. A reconstruction may have been missed, and no other thickness was tried.", "The values leave out spin–orbit coupling.", "The remaining notes are on the crystal's structure and ground state.", "r²SCAN can give a metal moments that are too large, or that the real one lacks, and can choose the wrong order."], "caution": "The crystal's structure or ground state is in some doubt; see the notes after the results.", "structure": {"cell": {"a": 5.789, "c": 3.165}, "sites": [["W", "4g", 0.1776, 0.6776, 0], ["Mn", "2b", 0, 0, 0.5], ["B", "4h", 0.3869, 0.8869, 0.5]], "relaxed_in": "r²SCAN", "starting_structure": "a measured one from the Crystallography Open Database", "slab": {"atoms": 50, "thickness_A": 10.7, "surface_cell": {"a": 5.79, "b": 8.58, "gamma": 90.0}}}, "values": {"surface_energy_J_per_m2": 3.14, "work_function_eV": 4.75, "tensile_surface_stress_averaged_over_directions_N_per_m": 3.8, "outer_atoms_move_out_from_slab_middle_A": {"B": -0.07}, "moment_within_spheres_of_topmost_atoms_μB": {"Mn": 2.97}, "their_moment_within_spheres_in_the_crystal_μB": {"Mn": 2.43}}, "ground_state": {"method": "r²SCAN", "program": "dft", "energy_above_hull_meV_per_atom": 0, "magnetic_order": "antiferromagnetic"}, "notes_on_the_results": {"notes": ["The remaining notes are on the crystal's structure and ground state.", "Learned potentials relaxed some other structures of this formula and put them higher, and DFT didn't calculate them, so one may still be lower."]}, "run_times": {"this_property": ["The learned potential PET-OMat, first guess at the structure, which DFT may not use (10 atoms): 8 s on 4 vCPUs (AMD EPYC).", "The learned potential PET-OMat, screening and relaxations of candidate slabs, 3 runs (at most 96 atoms): from 39 s (1 face) to 1.7 min (11 faces) on 16 vCPUs (Intel Xeon), summing to 3.1 min.", "r²SCAN relaxation in a fixed cell, 5 runs (spin-polarised, cell with vacuum): from 74 s (40 atoms, 48 k-points, 5 steps) to 3.8 min (60 atoms, 30 k-points, 6 steps) on 16 vCPUs (AMD EPYC), summing to 10 min.", "r²SCAN single point, 10 runs (spin-polarised): from 30 s (10 atoms, 2,016 k-points) to 3.4 min (60 atoms, 63 k-points, cell with vacuum) on 16 vCPUs (AMD EPYC), summing to 14 min.", "Together these used 7.2 vCPU-hours.", "These runs were for 5 cuts of its faces together."]}}